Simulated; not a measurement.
{"formula": "SrCo2(AsO4)2", "space_group": "P-1", "property": "band gap and magnetic moments under pressure", "method": {"name": "r²SCAN+U (U = 2.3 eV on Co), from cells of slightly less and more volume with the shape and atoms relaxed, at 0 K", "program": "dft", "known_error": "In our tests of r²SCAN on nine mostly stiff crystals without moments, the gap's dE/d ln V was on average 1.0 eV from the measured one and its dE/dP 7 meV per GPa, though a soft crystal's error per GPa can be many times that, and those tests say nothing of a magnet's slopes."}, "notes": ["The remaining notes are on the crystal's structure and ground state.", "In our tests on oxides, the gap in r²SCAN with a U missed measured ones by 0.5 eV on average, and was about as often too wide as too narrow.", "r²SCAN+U can choose the wrong magnetic order, or give one to a crystal that really has none."], "caution": "Some of these results are doubtful; see the notes after them.", "values": {"gap_slope_with_pressure_meV_per_GPa": 8.8, "gap_slope_with_log_volume_eV": -0.59, "least_direct_gap_slope_with_log_volume_eV": -0.46, "log_moment_slope_with_log_volume": 0.05, "hydrostatic_bulk_modulus_GPa": 67.3}, "structure": {"cell": {"a": 5.676, "b": 7.008, "c": 9.482, "alpha": 106.72, "beta": 106.86, "gamma": 98.77}, "sites": [["Sr", "2i", 0.1946, 0.2433, 0.4495], ["Co", "2i", 0.0835, 0.8011, 0.9427], ["Co", "2i", 0.3322, 0.2411, 0.8515], ["As", "2i", 0.1585, 0.6815, 0.2605], ["As", "2i", 0.4566, 0.7766, 0.7972], ["O", "2i", 0.0397, 0.319, 0.9148], ["O", "2i", 0.0526, 0.8416, 0.3841], ["O", "2i", 0.1009, 0.4418, 0.2642], ["O", "2i", 0.2487, 0.9309, 0.8078], ["O", "2i", 0.2383, 0.0757, 0.1341], ["O", "2i", 0.3802, 0.6282, 0.6108], ["O", "2i", 0.4134, 0.657, 0.9252], ["O", "2i", 0.4721, 0.7703, 0.2956]], "relaxed_in": "r²SCAN+U (U = 2.3 eV on Co)", "starting_structure": "a calculated one from the Materials Project"}, "ground_state": {"method": "r²SCAN+U", "program": "dft", "energy_above_hull_meV_per_atom": 0, "band_gap_eV": 3.17, "magnetic_order": "antiferromagnetic"}, "notes_on_the_results": {"notes": ["With 2% less and more volume (steps of 0.02 in ln V), and the shape and atoms relaxed, in the same magnetic order, the pressure changes by +1.39 and −1.30 GPa, which is a bulk modulus of 67.3 GPa. Each 1% of volume changes a by 0.10%, b by 0.71% and c by 0.17%, and the angles too.", "The r²SCAN+U gap changes by +10 meV when squeezed and by −13 meV when stretched, so dE/d ln V is −0.59 eV and dE/dP is 8.8 meV per GPa.", "The least direct gap changes by +6 meV when squeezed and by −13 meV when stretched, so its dE/d ln V is −0.46 eV and its dE/dP is 6.8 meV per GPa. The two sides differ, so that slope is rough.", "The integral of the spin density's size, which is 0.46 μB per atom, changes by −0.10% when squeezed and by +0.10% when stretched, so d ln m/d ln V is 0.05.", "A slope of under 1 eV in the volume is within the method's error, so even its sign is unsure."]}, "run_times": {"this_property": ["r²SCAN+U relaxation in a fixed cell, 11 runs (52 atoms, 72 k-points, spin-polarised): from 5.1 min (4 steps) to 16 min (5 steps) on 16 vCPUs (AMD EPYC), summing to 1.7 h.", "r²SCAN+U single point with band energies, 3 runs (52 atoms, 72 k-points, spin-polarised): from 2.1 min (bands at 50 k-points) to 3.3 min (bands at 65 k-points) on 16 vCPUs (AMD EPYC), summing to 8.0 min.", "Together these used 29 vCPU-hours."]}}